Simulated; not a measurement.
{"formula": "C12H8N2NaO8P", "space_group": "P-1", "property": "one free layer's structure and bands, and the energy to peel it off the crystal", "method": {"name": "r²SCAN+rVV10, with HSE06 for the gap that is marked so", "program": "dft", "known_error": "In our tests its exfoliation energies lay within the wide scatter of measurements for three crystals and 35% under the one measurement for a fourth, the gaps of 11 monolayers were on average a fifth narrower than tunnelling spectra give on a substrate (which itself narrows them), and the ionisation energies of three dichalcogenides were within 0.15 eV of the usual values on a substrate, so that with the narrow gaps their affinities came out 0.4 to 0.6 eV too large, while wide-gap BN's ionisation energy was 1.5 eV too small. Those tests were all without HSE06."}, "notes": ["Here k is in the reciprocal vectors of the layer's cell.", "The layer's values leave out spin–orbit coupling.", "The shortest contact between the crystal's layers is H–H.", "The layer was relaxed with about 14 Å of vacuum between its images, keeping its symmetry, and wasn't tested for distortions or unstable vibrations. Its cell is converged to about 0.3% by its stress, with any steps made between relaxations in fixed cells.", "The space group and the ground state are the bulk crystal's, as are the sizes of the errors in the later notes, though their warnings about the method hold for the layer too.", "The remaining notes are on the crystal's structure and ground state.", "The gap in r²SCAN+rVV10 is typically 20 to 30% too narrow, by our tests."], "caution": "Some of these results are doubtful; see the notes after them.", "structure": {"free_layer": {"layer_group_in_its_standard_setting": "p-1", "cell": {"a": 6.934, "b": 9.793, "gamma": 105.85}, "columns": ["element", "x", "y", "height_Å"], "atoms": [["Na", 0.8242, 0.9507, -1.119], ["Na", 0.1758, 0.0493, 1.119], ["C", 0.1158, 0.6046, -4.107], ["C", 0.0549, 0.4588, -3.982], ["C", 0.4795, 0.3092, -3.927], ["C", 0.5541, 0.4532, -3.714], ["C", 0.1677, 0.6904, -2.97], ["C", 0.4565, 0.2142, -2.852], ["C", 0.0452, 0.3994, -2.711], ["C", 0.605, 0.5017, -2.417], ["C", 0.1592, 0.6292, -1.698], ["C", 0.0978, 0.4831, -1.575], ["C", 0.5088, 0.2639, -1.554], ["C", 0.5823, 0.4082, -1.344], ["C", 0.4178, 0.5918, 1.344], ["C", 0.4912, 0.7361, 1.554], ["C", 0.9022, 0.5169, 1.575], ["C", 0.8407, 0.3708, 1.698], ["C", 0.395, 0.4983, 2.417], ["C", 0.9548, 0.6006, 2.711], ["C", 0.5435, 0.7858, 2.852], ["C", 0.8323, 0.3096, 2.97], ["C", 0.4459, 0.5468, 3.714], ["C", 0.5205, 0.6908, 3.927], ["C", 0.9451, 0.5412, 3.982], ["C", 0.8842, 0.3955, 4.107], ["P", 0.3194, 0.9493, -2.036], ["P", 0.6806, 0.0507, 2.036], ["O", 0.9446, 0.1715, -3.544], ["O", 0.2209, 0.8314, -3.182], ["O", 0.3836, 0.0757, -3.155], ["O", 0.7142, 0.7339, -3.13], ["O", 0.4977, 0.9177, -1.449], ["O", 0.9356, 0.2013, -1.4], ["O", 0.1599, 0.9748, -1.161], ["O", 0.7339, 0.6912, -1.019], ["O", 0.2661, 0.3088, 1.019], ["O", 0.8401, 0.0252, 1.161], ["O", 0.0644, 0.7987, 1.4], ["O", 0.5023, 0.0823, 1.449], ["O", 0.2858, 0.2661, 3.13], ["O", 0.6164, 0.9243, 3.155], ["O", 0.7791, 0.1686, 3.182], ["O", 0.0554, 0.8285, 3.544], ["N", 0.9715, 0.2476, -2.549], ["N", 0.6885, 0.6515, -2.182], ["N", 0.3115, 0.3485, 2.182], ["N", 0.0285, 0.7524, 2.549], ["H", 0.123, 0.6556, -5.072], ["H", 0.4368, 0.2668, -4.915], ["H", 0.0122, 0.3902, -4.841], ["H", 0.5737, 0.5286, -4.525], ["H", 0.1968, 0.696, -0.819], ["H", 0.4951, 0.1912, -0.719], ["H", 0.0903, 0.4316, -0.612], ["H", 0.6226, 0.4489, -0.35], ["H", 0.3775, 0.5511, 0.35], ["H", 0.9097, 0.5684, 0.612], ["H", 0.5049, 0.8088, 0.719], ["H", 0.8033, 0.304, 0.819], ["H", 0.4263, 0.4714, 4.525], ["H", 0.9878, 0.6098, 4.841], ["H", 0.5632, 0.7332, 4.915], ["H", 0.877, 0.3444, 5.072]], "relaxed_in": "r²SCAN+rVV10"}, "bulk_crystal": {"cell": {"a": 6.927, "b": 9.753, "c": 11.095, "alpha": 103.9, "beta": 106.55, "gamma": 106.21}, "sites": [["Na", "2i", 0.2433, 0.0916, 0.1086], ["C", "2i", 0.0061, 0.4217, 0.8445], ["C", "2i", 0.0171, 0.4305, 0.2994], ["C", "2i", 0.06, 0.5621, 0.8291], ["C", "2i", 0.1235, 0.7091, 0.267], ["C", "2i", 0.1454, 0.5633, 0.411], ["C", "2i", 0.1991, 0.7037, 0.3955], ["C", "2i", 0.252, 0.1558, 0.6024], ["C", "2i", 0.2847, 0.1022, 0.7099], ["C", "2i", 0.3407, 0.3093, 0.6249], ["C", "2i", 0.4098, 0.2028, 0.8414], ["C", "2i", 0.4626, 0.4089, 0.7563], ["C", "2i", 0.4977, 0.3564, 0.8636], ["P", "2i", 0.192, 0.8675, 0.7911], ["O", "2i", 0.0232, 0.7024, 0.6768], ["O", "2i", 0.0845, 0.9282, 0.8774], ["O", "2i", 0.1434, 0.8483, 0.1282], ["O", "2i", 0.1908, 0.9499, 0.6785], ["O", "2i", 0.2917, 0.9707, 0.3422], ["O", "2i", 0.3278, 0.3457, 0.1001], ["O", "2i", 0.4067, 0.8601, 0.851], ["O", "2i", 0.4626, 0.3833, 0.312], ["N", "2i", 0.1894, 0.8518, 0.2452], ["N", "2i", 0.4379, 0.4308, 0.2177], ["H", "2i", 0.062, 0.4107, 0.9419], ["H", "2i", 0.1567, 0.6651, 0.9155], ["H", "2i", 0.1606, 0.0756, 0.5015], ["H", "2i", 0.2063, 0.5546, 0.509], ["H", "2i", 0.3013, 0.807, 0.4806], ["H", "2i", 0.3187, 0.3511, 0.542], ["H", "2i", 0.4059, 0.5639, 0.0358], ["H", "2i", 0.4415, 0.1622, 0.925]], "relaxed_in": "r²SCAN+rVV10", "starting_structure": "a measured one from the Crystallography Open Database"}}, "values": {"exfoliation_energy_meV_per_Å2": 15.8, "exfoliation_energy_meV_per_atom": 16, "layer_band_gap_eV": 2.73, "layer_gap_is_direct": null, "layer_least_direct_gap_eV": 2.75, "layer_least_direct_gap_at": "a point near k = (0.21, −0.48)", "layer_band_gap_hse06_eV": 3.58, "layer_ionisation_energy_eV": 6.1, "layer_electron_affinity_eV": 3.38, "layer_magnetic_order": "none", "layer_thickness_between_outermost_nuclei_Å": 10.14, "layer_strain_when_freed_percent": {"least": 0.0, "greatest": 0.7}, "layer_spacing_in_the_crystal_Å": 9.97, "shortest_contact_between_layers_Å": 2.29}, "ground_state": {"method": "r²SCAN+rVV10", "program": "dft", "energy_above_hull_meV_per_atom": 414, "magnetic_order": "none"}, "notes_on_the_results": {"notes": ["The layer's gap comes out indirect, with its valence top at Γ and its conduction bottom at k = (0, 0.5), but by under 0.1 eV, too little for the method to settle.", "In HSE06, by the DFT code, at the same positions and without spin–orbit coupling, the layer's gap is 3.58 eV, direct or nearly so. The crystal's gap in HSE06 is 3.51 eV."]}, "run_times": {"this_property": ["r²SCAN+rVV10 single point, 8 runs (64 atoms): from 15 s to 24 s (both of those: 36 k-points) on 16 vCPUs, summing to 2.4 min.", "r²SCAN+rVV10 relaxation in a fixed cell, 6 runs (64 atoms): from 35 s (36 k-points, 9 steps) to 2.0 min (12 k-points, cell with vacuum, 17 steps) on 16 vCPUs, summing to 5.9 min.", "r²SCAN+rVV10 single point with band energies, 2 runs (64 atoms, 12 k-points, cell with vacuum): 54 s (bands at 55 k-points) and 56 s (bands at 46 k-points) on 16 vCPUs (AMD EPYC).", "HSE06 single point with band energies, 2 runs (64 atoms): 37 s (18 k-points, bands at 3 k-points) and 44 s (6 k-points, bands at 2 k-points, cell with vacuum) on 32 vCPUs (AMD EPYC).", "Together these used 3.4 vCPU-hours."]}}